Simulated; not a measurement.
{"material": "amorphous SiO₂/largely crystalline HfO₂ with an oxide layer of 75% Ti and 25% Ce", "family": "dipole layers between amorphous silica and largely crystalline hafnia", "design": {"dopant": "Ti", "codopant": "Ce", "share": 25}, "added_cations_1e14_per_cm2": {"Ce": 1.81, "Ti": 5.44}, "method": "Learned potentials made this structure. NEP89 quenched the two films, and PET-MAD relaxed them, and then, with every mass set to 25 u, melted the middle of the stack at 5000 K, held it at 3200 K for 4.5 ps, cooled it to 1400 K in 9 ps and then to 100 K, and relaxed it. r²SCAN at 500 eV (PAW, Γ point, dipole correction) then relaxed it for up to 12 steps, towards 0.12 eV/Å. Atoms tagged 0 stayed where the potentials put them, and those tagged 2 moved as one body. The undoped stacks' and crystalline oxides' values were calculated beforehand in the DFT code, with the same PAW files. A threshold shift is the vacuum step of a blank, which is the same stack with a layer of HfO₂, less this stack's.", "check_against_measurements": "This method missed its check: for six elements, differences between mean shifts were 0.32 V off, where 0.25 was allowed and predicting no change gives 0.44. That supports a large change's direction, and not its size. The other quantities are unchecked. No measured shift was compared for Ce. Measured with Ti alone, in other stacks: about +0.25 V for 1 nm of its oxide (Maeng et al., Applied Physics Letters 96, 082905, 2010).", "limits": "There is no silicon channel, gate metal or fixed charge, and the layer was put at the interface by hand. The potentials have no explicit long-range electrostatics. PET-MAD's energies favour large dipoles more than r²SCAN's do, so it probably exaggerates differences between layers. The slab's free faces can set its gap. The melt's height is fixed by an assumed volume for each oxide, which the added thickness mostly repeats.", "note": "This is one small glass. Its step scatters from glass to glass by 0.6 to 1.2 V, depending on the layer, so only the mean of many is a prediction. A state's shares are as the DFT code divides it among the atoms, and another division would give other shares.", "zero_of_the_shifts": "The blank only adds HfO₂ to HfO₂, which should shift nothing, yet its vacuum step lies 0.26 ± 0.05 V from that of the stack with no layer, for an unknown cause. So the zero of these shifts is unsure by about that much, and those from the blank were mostly more negative than the measured ones.", "threshold_shift_of_all_cells_V": {"mean": -0.278, "standard_error": 0.061, "cells": 122, "mean_from_the_stack_with_no_layer": -0.015}, "r2SCAN": {"vacuum_step_hafnia_less_silica_eV": -1.207, "slab_gap_eV": 1.197, "highest_filled_state_shares": {"Si": 0.0, "O": 0.93, "Hf": 0.02, "Ce": 0.0, "Ti": 0.04}, "lowest_empty_state_shares": {"Si": 0.0, "O": 0.04, "Hf": 0.0, "Ce": 0.96, "Ti": 0.0}, "threshold_shift_V": 0.246, "largest_force_left_eV_per_angstrom": 0.117, "dopants": {"Ce": {"effective_coordination_number": 5.41, "oxygen_bond_angstrom": 2.264, "share_of_its_oxygens_on_Si": 0.45, "share_of_its_oxygens_on_Hf": 0.45}, "Ti": {"effective_coordination_number": 4.31, "oxygen_bond_angstrom": 1.859, "share_of_its_oxygens_on_Si": 0.39, "share_of_its_oxygens_on_Hf": 0.39}}, "Si_O_Si_bridges": 40, "oxygens_on_one_Si": 16, "O_O_bonds": 0}, "structure_from_the_learned_potentials": {"cell_angstrom": [10.5, 10.5, 29.0], "elements": "Si O Si O O Si Si O Si O O O O Si O Si O O O O Si O Si O O Si Si Si O O O O Si O O Si O O O Si O O O Si O Si O O O O O O O Si Si O O O O O O O Si Si Si O Si O O Si O O Hf Hf Hf Hf Hf O O O Hf Hf O Hf Hf O O O O O O Hf O O O O O O Hf Hf O Hf O O O O O O Hf O O O Hf O Hf O Hf Hf O O O O O Hf O Hf O O O O O Hf Hf O Hf Hf O O O O O O O O O O Ce O O Ti Ti Ce O O Ti Ti O O Ti O O O O O O Ti O O", "tags": "111100101001000000000101111000010101001010100010101100110001111111110011222122222111221121121212111112121112121222121121221212121221122121112122111111111111111111111111", "positions_angstrom": [[7.407, 4.865, 9.092], [5.15, 5.597, 11.64], [8.608, 7.746, 18.457], [9.758, 0.696, 12.359], [0.617, 8.298, 5.8], [5.634, 7.336, 8.48], [6.315, 4.513, 11.706], [6.863, 6.361, 8.93], [0.466, 0.108, 11.443], [8.092, 10.269, 7.876], [0.619, 5.64, 5.935], [5.079, 7.763, 9.971], [3.835, 1.949, 5.309], [0.667, 4.243, 6.765], [4.625, 6.351, 7.654], [8.202, 0.136, 6.281], [4.425, 3.103, 7.551], [7.179, 9.641, 5.469], [0.771, 4.534, 8.364], [8.822, 2.155, 8.51], [4.677, 1.736, 8.389], [6.486, 4.032, 10.138], [8.435, 2.931, 7.143], [1.54, 1.187, 10.882], [0.233, 0.849, 15.69], [1.105, 5.54, 12.214], [3.17, 1.34, 11.142], [1.352, 7.004, 6.395], [7.817, 1.752, 6.158], [5.42, 7.312, 5.308], [9.778, 3.491, 6.443], [10.014, 7.446, 9.368], [3.579, 0.453, 5.952], [7.401, 1.006, 13.113], [2.006, 3.444, 6.333], [5.005, 7.193, 11.53], [9.753, 10.49, 5.801], [1.272, 7.04, 8.029], [3.506, 7.482, 12.072], [5.799, 8.831, 5.874], [1.938, 8.672, 9.864], [2.869, 7.014, 5.847], [3.311, 2.114, 12.546], [7.788, 0.97, 8.924], [6.238, 1.427, 8.713], [0.658, 9.84, 6.297], [6.14, 3.322, 12.752], [2.009, 0.063, 5.743], [8.936, 4.898, 9.795], [0.725, 9.852, 7.906], [7.85, 0.555, 10.476], [3.792, 10.34, 11.35], [3.978, 0.544, 7.53], [3.627, 3.347, 6.155], [6.18, 8.006, 14.191], [1.428, 2.681, 18.039], [5.976, 8.555, 7.467], [4.214, 4.76, 5.556], [7.401, 4.099, 7.666], [10.206, 9.868, 10.231], [6.025, 7.904, 12.556], [3.891, 1.936, 9.817], [8.962, 4.376, 11.384], [0.527, 6.077, 9.158], [8.311, 1.3, 11.823], [2.43, 4.706, 12.546], [0.448, 8.84, 9.199], [7.757, 5.211, 12.082], [4.566, 9.791, 5.391], [4.319, 6.324, 6.051], [8.6, 2.817, 11.424], [1.211, 5.99, 10.628], [6.875, 4.419, 22.16], [9.462, 2.666, 23.259], [4.212, 9.668, 23.252], [2.522, 7.844, 18.25], [9.464, 9.665, 23.256], [8.315, 0.919, 23.684], [5.466, 6.167, 21.676], [2.744, 6.168, 21.871], [1.628, 4.419, 22.163], [5.765, 6.086, 19.43], [5.885, 5.017, 17.581], [10.458, 2.743, 19.398], [9.461, 6.164, 23.258], [5.506, 4.421, 23.635], [9.349, 0.97, 19.543], [1.325, 4.377, 20.029], [0.255, 7.921, 23.625], [7.702, 8.497, 14.452], [7.624, 0.52, 16.063], [1.628, 7.919, 22.155], [1.334, 0.881, 20.016], [8.314, 4.419, 23.687], [3.964, 2.549, 17.938], [0.255, 4.414, 23.633], [10.444, 8.798, 15.321], [9.247, 2.485, 17.486], [10.338, 9.71, 19.636], [2.736, 0.973, 18.481], [4.16, 1.072, 19.929], [6.877, 7.914, 22.157], [8.582, 9.365, 18.242], [2.741, 2.671, 21.875], [6.707, 0.843, 19.981], [9.647, 4.702, 16.174], [4.19, 4.449, 19.685], [0.217, 2.661, 21.677], [5.364, 2.766, 19.527], [7.996, 6.165, 21.865], [6.365, 8.032, 20.011], [5.462, 2.677, 21.676], [6.878, 0.919, 22.157], [2.741, 9.669, 21.864], [7.824, 0.903, 18.075], [5.504, 0.92, 23.624], [7.886, 4.334, 17.476], [5.316, 9.794, 19.619], [8.315, 7.911, 23.684], [6.735, 4.367, 20.069], [7.991, 2.67, 21.87], [3.065, 7.922, 23.682], [3.011, 0.292, 16.383], [4.212, 2.67, 23.261], [3.526, 9.532, 18.713], [1.626, 0.918, 22.157], [5.742, 6.621, 14.943], [3.065, 0.917, 23.683], [7.546, 6.556, 18.235], [0.214, 9.67, 21.671], [5.506, 7.919, 23.628], [5.01, 0.143, 15.986], [2.83, 4.306, 18.246], [3.064, 4.422, 23.692], [4.213, 6.169, 23.261], [0.128, 6.078, 19.533], [5.464, 9.664, 21.668], [1.016, 9.839, 17.959], [5.916, 10.351, 17.757], [1.522, 5.964, 18.047], [0.221, 6.164, 21.678], [9.389, 4.515, 19.098], [0.255, 0.914, 23.631], [7.988, 9.666, 21.875], [6.919, 4.002, 15.577], [3.484, 5.223, 16.61], [8.873, 10.302, 14.608], [1.351, 7.942, 19.948], [0.822, 6.509, 13.495], [10.212, 2.875, 15.702], [2.682, 8.937, 11.458], [0.518, 6.552, 15.646], [1.252, 9.56, 12.419], [9.921, 7.152, 17.672], [2.85, 3.439, 13.742], [6.83, 2.622, 14.307], [4.304, 4.052, 14.548], [9.297, 7.779, 19.963], [1.248, 9.867, 16.129], [1.328, 3.347, 14.859], [4.118, 6.94, 18.763], [8.877, 2.492, 14.605], [5.448, 1.705, 14.959], [5.176, 9.151, 14.79], [6.817, 2.644, 18.077], [5.147, 5.116, 15.812], [2.136, 8.053, 16.279], [10.331, 4.532, 12.148]]}, "structure_after_r2SCAN": {"cell_angstrom": [10.5, 10.5, 29.0], "elements": "Si O Si O O Si Si O Si O O O O Si O Si O O O O Si O Si O O Si Si Si O O O O Si O O Si O O O Si O O O Si O Si O O O O O O O Si Si O O O O O O O Si Si Si O Si O O Si O O Hf Hf Hf Hf Hf O O O Hf Hf O Hf Hf O O O O O O Hf O O O O O O Hf Hf O Hf O O O O O O Hf O O O Hf O Hf O Hf Hf O O O O O Hf O Hf O O O O O Hf Hf O Hf Hf O O O O O O O O O O Ce O O Ti Ti Ce O O Ti Ti O O Ti O O O O O O Ti O O", "tags": "111100101001000000000101111000010101001010100010101100110001111111110011222122222111221121121212111112121112121222121121221212121221122121112122111111111111111111111111", "positions_angstrom": [[7.424, 4.876, 9.077], [5.207, 5.617, 11.631], [8.59, 7.892, 18.17], [9.793, 0.732, 12.307], [0.617, 8.298, 5.8], [5.634, 7.336, 8.48], [6.366, 4.528, 11.684], [6.863, 6.361, 8.93], [0.494, 0.11, 11.402], [8.092, 10.269, 7.876], [0.619, 5.64, 5.935], [5.054, 7.771, 9.946], [3.835, 1.949, 5.309], [0.667, 4.243, 6.765], [4.625, 6.351, 7.654], [8.202, 0.136, 6.281], [4.425, 3.103, 7.551], [7.179, 9.641, 5.469], [0.771, 4.534, 8.364], [8.822, 2.155, 8.51], [4.677, 1.736, 8.389], [6.52, 4.038, 10.124], [8.435, 2.931, 7.143], [1.553, 1.183, 10.813], [0.204, 0.916, 15.463], [1.147, 5.526, 12.107], [3.174, 1.327, 11.098], [1.352, 7.004, 6.395], [7.817, 1.752, 6.158], [5.42, 7.312, 5.308], [9.778, 3.491, 6.443], [9.988, 7.436, 9.334], [3.579, 0.453, 5.952], [7.426, 1.008, 13.043], [2.006, 3.444, 6.333], [5.047, 7.207, 11.497], [9.753, 10.49, 5.801], [1.272, 7.04, 8.029], [3.577, 7.503, 12.106], [5.799, 8.831, 5.874], [1.928, 8.655, 9.876], [2.869, 7.014, 5.847], [3.305, 2.087, 12.508], [7.788, 0.97, 8.924], [6.238, 1.427, 8.713], [0.658, 9.84, 6.297], [6.198, 3.316, 12.696], [2.009, 0.063, 5.743], [8.966, 4.923, 9.754], [0.725, 9.852, 7.906], [7.867, 0.528, 10.461], [3.806, 10.334, 11.296], [3.978, 0.544, 7.53], [3.627, 3.347, 6.155], [6.21, 8.072, 14.059], [1.412, 2.818, 17.759], [5.976, 8.555, 7.467], [4.214, 4.76, 5.556], [7.401, 4.099, 7.666], [10.212, 9.841, 10.23], [6.14, 7.939, 12.428], [3.902, 1.963, 9.807], [9.002, 4.376, 11.336], [0.496, 6.068, 9.121], [8.343, 1.322, 11.768], [2.488, 4.719, 12.414], [0.447, 8.82, 9.184], [7.815, 5.212, 12.055], [4.566, 9.791, 5.391], [4.319, 6.324, 6.051], [8.635, 2.82, 11.327], [1.235, 6.004, 10.554], [6.888, 4.564, 21.868], [9.476, 2.811, 22.967], [4.225, 9.813, 22.96], [2.542, 7.99, 17.984], [9.478, 9.811, 22.964], [8.329, 1.064, 23.392], [5.479, 6.312, 21.384], [2.757, 6.313, 21.579], [1.642, 4.564, 21.871], [5.77, 6.237, 19.171], [5.86, 5.118, 17.372], [10.464, 2.868, 19.14], [9.475, 6.31, 22.966], [5.519, 4.567, 23.343], [9.358, 1.092, 19.278], [1.343, 4.524, 19.739], [0.269, 8.066, 23.333], [7.718, 8.503, 14.445], [7.627, 0.815, 15.779], [1.642, 8.064, 21.863], [1.34, 1.018, 19.722], [8.327, 4.564, 23.395], [3.953, 2.706, 17.672], [0.268, 4.559, 23.341], [10.474, 8.85, 15.089], [9.256, 2.622, 17.254], [10.354, 9.839, 19.348], [2.734, 1.116, 18.197], [4.16, 1.2, 19.632], [6.891, 8.059, 21.865], [8.604, 9.504, 17.895], [2.754, 2.816, 21.583], [6.707, 0.969, 19.699], [9.682, 4.84, 15.984], [4.188, 4.599, 19.429], [0.23, 2.806, 21.385], [5.351, 2.914, 19.25], [8.009, 6.31, 21.573], [6.414, 8.182, 19.718], [5.476, 2.822, 21.384], [6.892, 1.064, 21.865], [2.754, 9.815, 21.572], [7.826, 1.047, 17.829], [5.518, 1.065, 23.332], [7.873, 4.474, 17.276], [5.321, 9.926, 19.335], [8.328, 8.057, 23.392], [6.754, 4.514, 19.773], [8.004, 2.816, 21.578], [3.078, 8.068, 23.39], [2.99, 0.444, 16.096], [4.225, 2.815, 22.969], [3.564, 9.684, 18.367], [1.639, 1.064, 21.865], [5.721, 6.707, 14.786], [3.078, 1.062, 23.391], [7.545, 6.683, 17.947], [0.227, 9.815, 21.379], [5.519, 8.064, 23.336], [4.984, 0.22, 15.757], [2.814, 4.44, 18.007], [3.078, 4.567, 23.4], [4.227, 6.314, 22.969], [0.117, 6.224, 19.262], [5.478, 9.81, 21.376], [1.044, 9.953, 17.674], [5.972, 10.454, 17.478], [1.521, 6.122, 17.779], [0.234, 6.309, 21.386], [9.4, 4.647, 18.866], [0.268, 1.059, 23.339], [8.001, 9.811, 21.583], [6.946, 4.101, 15.401], [3.456, 5.37, 16.374], [8.894, 10.304, 14.472], [1.36, 8.093, 19.667], [0.851, 6.557, 13.325], [10.219, 2.995, 15.516], [2.708, 8.926, 11.455], [0.547, 6.634, 15.47], [1.295, 9.612, 12.415], [9.918, 7.28, 17.412], [2.87, 3.468, 13.635], [6.895, 2.629, 14.251], [4.335, 4.123, 14.361], [9.285, 7.933, 19.673], [1.29, 9.969, 15.842], [1.363, 3.48, 14.745], [4.134, 7.109, 18.522], [8.946, 2.687, 14.358], [5.394, 1.82, 14.83], [5.191, 9.248, 14.549], [6.823, 2.776, 17.841], [5.128, 5.198, 15.621], [2.181, 8.174, 16.013], [10.389, 4.502, 12.073]]}, "run_times": ["melt and quench of 2 cells with the learned potential PET-MAD, 64 runs (168 atoms): 2,931 to 5,860 s each on 4 vCPUs (AMD EPYC).", "r²SCAN relaxation, 128 runs (168 atoms): 215 to 11,271 s each on 16 vCPUs (AMD EPYC, Intel Xeon).", "HSE06 single point, 4 runs (168 atoms): 455 to 694 s each on 16 vCPUs (AMD EPYC)."]}